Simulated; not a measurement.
{"property": "XPS core-level shifts at a defect", "host": "β-Ga₂O₃", "formula": "Ga2O3", "space_group": "C2/m", "defect": "Ti on a site of Ga next to a vacancy of Ga", "symbol": "Ti_Ga–v_Ga(-2)", "charge": -2, "series": ["Core-level shifts of Ti in β-Ga₂O₃", "Core-level shifts of the host's atoms around a guest on a site of Ga next to a vacancy of Ga in β-Ga₂O₃"], "method": "Every value is calculated by DFT, and not measured, in the plane-wave PAW program VASP 6.6.1. The cell has 170 sites, on a lattice from r²SCAN in our DFT code, with one mean-value k-point, a cutoff of 410 eV, a finer grid for the density than usual and the PAW files Ga_d_GW, O and Ti_sv. The start is the lowest state of this charge in an earlier search of many sites, shapes and spins, in r²SCAN and HSE06. Its relaxation is in the meta-GGA r²SCAN, as a closed shell. That state's bonds, charges and core levels are used to choose at most three atoms, within 5.5 Å of the defect. On that structure, r²SCAN, the screened hybrid HSE06 and the GGA PBEsol give each one's binding energy as the difference of two total energies (ΔSCF), without and with a whole core hole. Its electron leaves the cell, the valence electrons relax, and the atoms and the other core electrons are held. The hole has no spin, and there is no spin–orbit coupling. Such an energy holds a constant of the PAW file, so only its shift is given, from a reference in the same supercell. Our own code aligns each cell with the perfect one by its far atoms' core levels, and takes out the potential of a charged defect's images, as Kumagai and Oba's point charges (Phys. Rev. B 89, 195205) in the crystal's calculated static permittivity. Bader charges are from critic2, with the smooth valence density summed in the whole density's basins, so they can differ from all-electron ones. The warm-ups start from neutral atoms' density, which in a charged cell draws a harmless warning from VASP's mixer (BRMIX).", "definitions": "A positive shift is to a higher binding energy. It's that between two peaks of one sample, with one Fermi level, in the limit of few defects. A defect that moves the Fermi level also moves all the peaks together, which isn't counted. A charged defect's own potential is counted, with no screening by free carriers or by a nearby defect of the other sign. The initial-state part is from the Kohn–Sham core level in the ground state, and the screening part is the rest, which is negative where the electrons screen the hole better than at the reference. The final state is the one that an SCF with a closed shell reached, and there are no satellites, widths or intensities. Few atoms lie beside a dilute defect, so a shift doesn't show that its peak could be seen. A small v is a vacancy.", "lab_check": "This method missed its lab check, whose mark was a mean miss of 25%. On 36 shifts of a host's atom with one or two known bonds changed, r²SCAN's mean miss was 0.63 eV, or 56% of the measured shifts' mean size (59% in HSE06 and 52% in PBEsol). Of the 34 that were measured at 0.3 eV or more, it gave 33 the right sign and 1 almost no shift, but it gave the smaller shift of Si–H in silicon the wrong sign. All are lines of O, C, Si, Ge or As, so no metal's line was checked, and none was measured at a lone defect in a bulk crystal. They are of the same bond at a surface, at an interface or in a film, where its strain, screening and charge differ. Our shift was too large in 13 of the 14 where our defect was charged (mostly O–H), and too small in 15 of the 22 where it was neutral. On 6 shifts between two forms of a guest, mostly in heavily doped or implanted samples, r²SCAN's mean miss was 2.55 eV (89%), with every sign right. Most of that miss is from two shifts in SiO₂ between forms of opposite charge, which it made about 2.5 times too large.", "known_error": "In our tests in r²SCAN, a cell about twice as large moved 35 shifts at 16 charged defects by a mean 0.02 eV (1.5% of their mean size) and at most 0.08, and 12 shifts at 6 neutral ones by a mean 0.04 eV (6%) and at most 0.15, at a deep defect in silicon. A cutoff of 600 eV with harder PAW files for the light elements moved 20 shifts by a mean 0.01 eV (0.7%). Like atoms' core levels in the perfect cells differ by up to 0.04 eV, and mostly by under 0.01, so a shift of under 0.1 eV means little. Searching 61 defects again, with three times the random moves, found a lower state at 7 of their 183 stable charges (4%).", "lines": [{"line": "Ti 2p", "atom": "Ti1", "which": "the defect's own Ti", "neighbours_in_r²SCAN": "6 O at 1.92 to 1.99 Å", "Bader_charge_in_r²SCAN_e": 2.33, "against": "the line of Ti_Ga(+1) in the same crystal", "note": "With the hole in the reference the lowest empty level lies only 0.13 eV in PBEsol above the highest filled one, at this k-point. So some charge may have fallen towards that hole, or another final state may lie close by, and this shift is less sure.", "shift_eV": {"r²SCAN": -1.67, "PBEsol": -1.6}, "no_value": {"HSE06": "A run crashed, or passed its limit of time or memory."}, "agreement_between_methods": "The two methods agree on the sign. They span 0.07 eV, or 4% of their mean size.", "parts_in_r²SCAN_eV": {"initial_state": -1.79, "screening": 0.12}, "alignment_and_images_included_in_r²SCAN_eV": -0.98, "reference_sites_in_r²SCAN": [{"neighbours": "6 O at 1.88 to 2.10 Å", "Bader_charge_e": 2.35}]}, {"line": "O 1s", "atom": "O3", "which": "the O whose bonds the defect changes most, or one of several such, which is on or near a site of its own, 1.8 Å from the nearest part of the defect", "neighbours_in_r²SCAN": "2 Ga at 1.83 to 1.93 Å and 1 Ti at 1.99 Å", "Bader_charge_in_r²SCAN_e": -1.27, "against": "the line of O on the same kind of site in the perfect crystal", "shift_eV": {"r²SCAN": -1.24, "HSE06": -1.23, "PBEsol": -1.23}, "shift_from_the_mean_line_of_all_its_sites_eV": {"r²SCAN": -1.12, "HSE06": -1.1, "PBEsol": -1.12}, "agreement_between_methods": "The three methods agree on the sign. They span 0.01 eV, or 1% of their mean size.", "parts_in_r²SCAN_eV": {"initial_state": -1.01, "screening": -0.23}, "alignment_and_images_included_in_r²SCAN_eV": -0.64, "reference_sites_in_r²SCAN": [{"share": 0.33, "neighbours": "4 Ga at 1.87 to 2.08 Å", "Bader_charge_e": -1.31, "shift_from_the_mean_eV": 0.1}, {"is_this_atom's": true, "share": 0.33, "neighbours": "3 Ga at 1.84 to 1.94 Å", "Bader_charge_e": -1.3, "shift_from_the_mean_eV": 0.12}, {"share": 0.33, "neighbours": "3 Ga at 1.84 to 1.94 Å", "Bader_charge_e": -1.3, "shift_from_the_mean_eV": -0.22}]}, {"line": "O 1s", "atom": "O8", "which": "of the O at and around the defect, the one with the largest initial-state shift, which is on or near a site of its own, 2.0 Å from the nearest part of the defect", "neighbours_in_r²SCAN": "3 Ga at 1.89 to 1.94 Å", "Bader_charge_in_r²SCAN_e": -1.27, "against": "the line of O on the same kind of site in the perfect crystal", "shift_eV": {"r²SCAN": -1.92, "HSE06": -1.94, "PBEsol": -1.84}, "shift_from_the_mean_line_of_all_its_sites_eV": {"r²SCAN": -1.82, "HSE06": -1.84, "PBEsol": -1.73}, "agreement_between_methods": "The three methods agree on the sign. They span 0.10 eV, or 5% of their mean size.", "parts_in_r²SCAN_eV": {"initial_state": -2.0, "screening": 0.08}, "alignment_and_images_included_in_r²SCAN_eV": -0.61, "reference_sites_in_r²SCAN": [{"is_this_atom's": true, "share": 0.33, "neighbours": "4 Ga at 1.87 to 2.08 Å", "Bader_charge_e": -1.31, "shift_from_the_mean_eV": 0.1}, {"share": 0.33, "neighbours": "3 Ga at 1.84 to 1.94 Å", "Bader_charge_e": -1.3, "shift_from_the_mean_eV": 0.12}, {"share": 0.33, "neighbours": "3 Ga at 1.84 to 1.94 Å", "Bader_charge_e": -1.3, "shift_from_the_mean_eV": -0.22}]}], "structure_in_r²SCAN": {"shape": "One Ti lies between the sites, with 6 O at 1.92 to 1.99 Å. A 4-fold site of Ga is empty, 1.81 Å from the Ti. A 4-fold site of Ga is empty, 1.81 Å from the Ti. The two empty sites are 3.62 Å apart. The empty site of Ga is of kind 1 of 2, which has 4 O at 1.84 to 1.87 Å in the perfect crystal. The empty site of Ga is of kind 1 of 2, which has 4 O at 1.84 to 1.87 Å in the perfect crystal.", "largest_force_eV_per_Å": 0.03, "triplet_above_the_closed_shell_at_this_structure_and_k_point_eV": 3.49, "nearest_and_most_shifted_atoms": {"columns": "atom, x, y and z (Å from the defect's middle), Bader charge (e), and initial-state shift (eV; Ga 2p, O 1s and Ti 2p) from its own site in the perfect crystal, or for one of the defect's own atoms from its reference", "rows": ["Ti1 0.002 0.000 -0.001 +2.33 -1.79", "O2 0.299 1.439 -1.340 -1.27 -1.00", "O3 -0.299 -1.439 1.341 -1.27 -1.01", "O4 -0.296 1.443 1.336 -1.27 -1.01", "O5 0.296 -1.444 -1.337 -1.27 -1.00", "O6 -1.798 0.004 -0.667 -1.25 -0.99", "O7 1.797 -0.005 0.669 -1.25 -0.99", "O8 2.803 0.003 -2.566 -1.27 -2.00", "O9 -2.805 -0.004 2.567 -1.27 -2.00", "Ga10 -1.563 -1.536 -1.842 +1.97 -0.60", "Ga11 1.561 1.535 1.845 +1.97 -0.60", "Ga12 -1.558 1.543 -1.847 +1.97 -0.60", "Ga13 1.555 -1.545 1.851 +1.97 -0.60", "Ga14 -1.400 -2.883 1.135 +1.92 -0.59", "Ga15 1.400 2.883 -1.134 +1.92 -0.59", "Ga16 -1.398 2.889 1.136 +1.91 -0.57"]}, "references": {"Ti_Ga(+1)": "One Ti lies on a 6-fold site of Ga, with 6 O at 1.88 to 2.10 Å. The site of Ga that holds Ti is of kind 2 of 2, which has 6 O at 1.94 to 2.08 Å in the perfect crystal."}, "primitive_cell_Å": ["0.0000 3.0398 0.0000", "-1.3888 0.0000 5.6410", "6.1283 -1.5199 0.0022"], "supercell_matrix": [[-2, -2, -1], [-4, 1, 0], [1, -1, -2]], "nearest_image_Å": 12.6}, "run_times": ["r²SCAN relaxation in VASP, with core levels and a triplet's single point, 2 runs (169 to 170 atoms): 1,975 to 2,858 s each on 16 vCPUs (AMD EPYC).", "r²SCAN relaxation of the perfect cell in VASP, with core levels (170 atoms): 1,010 s on 16 vCPUs (AMD EPYC).", "r²SCAN single point in VASP, and its Bader charges in critic2, 3 runs (169 to 170 atoms): 614 to 809 s each on 16 vCPUs (AMD EPYC).", "r²SCAN single points without a core hole and with each, in VASP, from a semilocal warm-up, 3 runs (169 to 170 atoms): 1,488 to 2,380 s each on 16 vCPUs (AMD EPYC, Intel Xeon).", "HSE06 single point without a core hole, in VASP, from a semilocal warm-up, 3 runs (169 to 170 atoms): 2,408 to 2,769 s each on 16 vCPUs (AMD EPYC, Intel Xeon).", "HSE06 single point with a core hole, in VASP, from a semilocal warm-up, 6 runs (169 to 170 atoms): 2,647 to 22,005 s each on 16 vCPUs (AMD EPYC, Intel Xeon).", "HSE06 single point in VASP, with no result as it passed its time limit: 25,204 s on 16 vCPUs (AMD EPYC).", "PBEsol single points without a core hole and with each, in VASP, from a semilocal warm-up, 3 runs (169 to 170 atoms): 742 to 1,170 s each on 16 vCPUs (AMD EPYC).", "PBEsol single point without a core hole, in VASP, from a semilocal warm-up (170 atoms): 371 s on 16 vCPUs (AMD EPYC)."]}